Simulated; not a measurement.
{"formula": "SrSc2F8", "space_group": "C2/m", "property": "point defect", "of": {"defect": "F vacancy", "site": ["F", "4i", 0.3928, 0, 0.2216]}, "method": {"name": "r²SCAN supercell at one k-point, searched from several starting structures in PBEsol, corrected for its size, and set against HSE06's band edges", "program": "VASP 6.6.1, with our DFT code for the band edges and the permittivity, our DFT code for the search for higher spins, and pydefect 0.10.1 for the correction", "known_error": "Seven anion vacancies' levels were 0.6 eV from measured ones on average; formation energies were 0.5 eV off for Schottky and Frenkel pairs, nearly all in halides, and a like calculation of neutral oxygen vacancies was 0.8 eV off."}, "notes": ["Charges from +1 to −1 were calculated, in a supercell of 66 atoms whose images lie 9.5 Å apart. There, at one mean-value k-point, away from Γ, VASP relaxed nine defect structures with PBEsol, and then, with r²SCAN, the best at each charge that the defect held. A relaxation stops, often at its first step in the second functional, once it is predicted to gain under 4 meV more in the first or 8 meV in the second, and that gain is counted. One that runs out of steps may have up to 50 meV left. The size correction (after Kumagai and Oba) uses a static permittivity of 10.9 to 13.7 by axis. Of three sites it is on the one that is lowest at a charge of +1, by 0.05 and 0.69 eV in PBEsol. Its other charges were started only there, and on another site its levels may differ.", "The remaining notes are on the crystal's structure and ground state.", "The gap of a halide in r²SCAN is typically 25 to 35% too narrow, by our tests."], "caution": "Some of these results are doubtful; see the notes after them.", "structure": {"cell": {"a": 6.547, "b": 9.784, "c": 4.026, "beta": 100.07}, "sites": [["Sr", "2a", 0, 0, 0], ["Sc", "4h", 0, 0.3237, 0.5], ["F", "4g", 0, 0.2593, 0], ["F", "4i", 0.3928, 0, 0.2216], ["F", "8j", 0.1894, 0.1388, 0.5674]], "relaxed_in": "r²SCAN", "starting_structure": "a calculated one from the Alexandria database"}, "values": {"host_band_gap_eV": 8.1, "stable_charges": null, "transition_levels": [{"charges": "+1/0", "above_valence_band_eV": 7.03, "below_conduction_band_eV": 1.07}, {"charges": "0/-1", "above_valence_band_eV": null, "below_conduction_band_eV": null}], "formation_energy_with_fermi_level_at_valence_band_top_eV": {"+1": -6.53, "0": 0.51, "-1": null}, "formation_energy_with_fermi_level_in_mid_gap_eV": -2.48, "growth_for_these_energies": {"favours_the_defect": "most", "chemical_potentials_from_elements_at_0_K_eV": {"F": -5.67}, "in_equilibrium_with": ["the phases into which the crystal would decompose, in its place", "elemental Sc", "solid ScF₃ from the Materials Project"]}, "opposite_growth": {"chemical_potentials_from_elements_at_0_K_eV": {"F": -1.09}, "in_equilibrium_with": ["the phases into which the crystal would decompose, in its place", "F₂ gas at 1000 K and 1 bar"], "adds_to_formation_energy_eV": 4.58}, "unpaired_electrons": {"+1": 0, "0": 1, "-1": null}, "capture_of_a_carrier": {"charge_before": 0, "captures": "hole", "zero_phonon_line_eV": 7.03, "relaxation_energy_eV": 1.74, "mean_phonon_energy_meV": 46, "huang_rhys_factor": 38.0, "classical_barrier_to_nonradiative_capture_eV": 4.01, "emission_peak_if_radiative_eV": 5.29, "emission_width_at_300_K_eV": 0.79}}, "ground_state": {"method": "r²SCAN", "program": "our DFT code", "energy_above_hull_meV_per_atom": 13, "magnetic_order": "none"}, "notes_on_the_results": {"notes": ["Aligned by the mean electrostatic potential, HSE06's valence-band top lies 1.06 eV below r²SCAN's, and its conduction-band bottom 0.77 eV above r²SCAN's, whose gap is 6.28 eV with the supercell's settings. Unless it is said below, a deep level stays put while those edges move, so its depth changes by that edge's shift.", "At a charge of +1, its 2 nearest Sc (at first 2.11 Å away) move about 0.2 Å outwards, its 4 nearest F (at first 2.43 to 2.49 Å away) move by 0.2 to 0.6 Å inwards, and its nearest Sr (at first 2.57 Å away) moves about 0.15 Å outwards. At a charge of 0, with one unpaired electron and 89% of the atoms' spin on two Sc, its 2 nearest Sc (at first 2.11 Å away) move by under 0.05 Å on average, its 4 nearest F (at first 2.43 to 2.49 Å away) move about 0.1 Å inwards, and its nearest Sr (at first 2.57 Å away) moves about 0.05 Å outwards. At a charge of −1, its 2 nearest Sc (at first 2.11 Å away) move about 0.1 Å inwards, its 4 nearest F (at first 2.43 to 2.49 Å away) move by under 0.05 Å on average, and its nearest Sr (at first 2.57 Å away) moves about 0.1 Å inwards.", "These energies put the crystal 13 meV per atom above its competing phases of other formulas, which is within the functional's error, so it is taken as level with them, which narrows the chemical potentials' range or fixes them.", "Where a closed shell's last filled and first empty orbitals lay close in energy and were at least partly localised, our DFT code relaxed it in r²SCAN both without spin and as a triplet. For the charge of −1, where they lay 0.16 eV apart, the triplet puts an electron into the conduction band, and so isn't counted as a state of the defect; its total energy is 0.27 eV lower than the closed shell's. With the true, wider gap the defect might hold such a triplet, so the spin at −1 is unsure in r²SCAN. No state with opposed spins and no net moment was sought.", "For the charge of −1 the higher spin is passed over only for how its spread carriers are counted. With the true, wider gap the defect might hold them otherwise than in r²SCAN, and that spin might then be the lower. So the energy at a charge of −1 turns on that, and isn't settled. That leaves the list of stable charges and the level (0/−1) unsettled.", "At a charge of 0 the defect can capture a hole from the valence-band top, which frees 7.03 eV. The atoms then move, by 3.5 amu^½ Å in mass-weighted distance, and give 1.74 eV to phonons, so the emission peaks at 5.29 eV. Of that relaxation, 0.66 eV is the correction for the cell's size, mostly for the ions' polarisation beyond it. The motion and its forces are only those within the cell. By the forces that set off that motion, the phonons' mean energy is 46 meV, and so the Huang–Rhys factor is 38. That makes the band 0.67 eV wide at half its height in the cold, and 0.79 eV at 300 K. The two states' parabolas cross 4.0 eV up, which is the classical barrier to capture without light. Any error in HSE06's gap passes into these energies. Stiff modes rule the phonons' mean energy, so the Huang–Rhys factor is a lower bound. The hole is taken from its band's edge, though by this method it first traps itself in this crystal, by 1.87 eV, which would lower the zero-phonon line by as much. In our tests in GaN, this method's emission peaks were 0.15 to 0.9 eV too low.", "These numbers aren't settled, and are only for information. The charges that came out stable are +1, 0 and −1. With the Fermi level at the valence-band top, the formation energy came out at 8.36 eV at a charge of −1. Counted from the valence-band top, the runs put the level (0/−1) at 7.86 eV.", "F₂ is taken as no richer than at 1000 K and 1 bar, and all else is at 0 K. With the Fermi level less than 6.53 eV above the valence-band top its energy is below zero, so it would form until it had pushed the Fermi level back.", "By this method, the last electron at a charge of −1 is bound hardly more deeply, if at all, than one that traps itself in the perfect crystal, which gains 1.24 eV with its self-interaction avoided. So it may belong or pass to the host, and that charge may not be stable. HSE06 often makes so wide a gap too narrow, by a few tenths of an eV or, in the widest, by over 2 eV, so levels may lie further from one edge or both than is given, and one just inside the true gap may be missed. The edges' error also passes into the formation energies of charged states, and of those with a shallow or localised carrier."]}, "run_times": {"this_property": ["Our DFT code, r²SCAN single point (11 atoms, 80 k-points): 13 s on 4 vCPUs (Intel Xeon).", "Our DFT code, HSE06 single point with band energies (11 atoms, 45 k-points, bands at 3 k-points): 24 s on 16 vCPUs (AMD EPYC).", "Our DFT code, r²SCAN single point with band energies (11 atoms, 175 k-points, bands at 4 k-points): 20 s on 4 vCPUs (Intel Xeon).", "Our DFT code, r²SCAN DFPT Γ-point phonons, permittivity and Born charges with their ground state (11 atoms, 80 k-points, further k-points of its own for the field's response): 18 s on 16 vCPUs (AMD EPYC).", "pydefect, finite-size charge corrections, 11 runs: 2 to 3 s each on 4 vCPUs, summing to 27 s.", "Our DFT code, r²SCAN relaxation of a supercell's atoms, to compare its spins, 2 runs (65 atoms, 1 k-point): 46 s (3 steps) and 3.8 min (spin-polarised, 6 steps) on 4 vCPUs (Intel Xeon).", "Its runs, timed or not, include those on the perfect crystal, and any on an element, but not those behind its hull of competing phases."]}}